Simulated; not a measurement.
{"formula": "NaTlCO3", "space_group": "C2/m", "property": "relaxed structure and formation energy", "method": {"name": "r²SCAN", "program": "our DFT code", "known_error": "On oxides and halides in our tests, it missed measured formation enthalpies by 0.07 eV per atom and volumes by 1% on average. Its competing phases and elements may have used any of our builds. Put on one zero, their energies agreed within 0.13 meV per atom in nine of ten, but about one magnetic run in fifty ended in another state."}, "notes": ["The values with spin–orbit coupling rest on a further run, with no atom moved. All the others leave it out. In our tests on six compounds, our DFT code and VASP differed by 0.01 eV per atom on average in the coupling's effect on the formation energy.", "The hull is built from a list of measured and predicted phases of these elements, in the same method. Most of those were relaxed by a learned potential and then loosely by DFT, which in a few left the potential's cell as it was.", "Without spin–orbit coupling, which lowers free atoms of Tl, Pb, Bi and Po, the cohesive energy is too high.", "A label such as O1 counts that element's sites, in the structure's order.", "The formation energy is relative to bcc Na, hcp Tl, graphite and O₂ molecules.", "Our list of phases has no other structure of this formula, so none was compared.", "The gap in r²SCAN is typically 20 to 30% too narrow, by our tests.", "With spin–orbit coupling a gap in r²SCAN is usually too narrow, so it needn't be nearer the real one than the gap without."], "values": {"formation_energy_eV_per_atom": -1.531, "energy_above_hull_meV_per_atom": 21, "cohesive_energy_eV_per_atom": 4.75, "band_gap_eV": 2.37, "gap_is_direct": false, "least_direct_gap_eV": 2.65, "density_g_per_cm3": 5.64, "volume_Å3_per_atom": 14.11, "magnetic_order": "none", "formation_energy_with_spin_orbit_eV_per_atom": -1.505, "band_gap_with_spin_orbit_eV": 2.17, "least_direct_gap_with_spin_orbit_eV": 2.47, "dimensions_of_bonding": 3, "is_polar": false, "nearest_neighbours_Å": {"C–O": 1.29, "Na–O": 2.33, "Tl–O": 2.61}, "neighbours": {"Na": "6 O at 2.33 to 2.53 Å [distorted NaO₆ trigonal prism]", "Tl": "6 O (2 at 2.61, 2 at 2.84 and 2 at 3.16 Å) and 2 Tl at 3.31 Å [3 more O at 3.46 to 3.49 Å]", "C": "3 O at 1.29 Å", "O1": "1 C at 1.29 Å, 2 Na at 2.41 and 2.47 Å and 2 Tl at 2.84 Å", "O2": "1 C at 1.29 Å, 2 Na at 2.33 and 2.53 Å and 1 Tl at 2.61 Å"}, "shortest_distances_of_other_pairs_Å": {"Tl–C": 3.11, "Na–Tl": 3.47, "Na–Na": 3.66}, "lowest_mixture_of_other_formulas": [{"formula": "Tl2CO3", "space_group": "C2/m", "share_of_atoms": 0.5, "formation_energy_eV_per_atom": -1.226, "structure_is_from": "the Materials Project"}, {"formula": "Na2CO3", "space_group": "P2_1/c", "share_of_atoms": 0.5, "formation_energy_eV_per_atom": -1.877, "structure_is_by_analogy": true}], "energy_above_that_mixture_meV_per_atom": 21}, "structure": {"cell": {"a": 10.889, "b": 5.606, "c": 6.404, "beta": 120.01}, "sites": [["Na", "4i", 0.1629, 0, 0.2941], ["Tl", "4i", 0.4555, 0, 0.2125], ["C", "4i", 0.1483, 0, 0.7288], ["O", "4i", 0.0899, 0, 0.8609], ["O", "8j", 0.178, 0.1982, 0.6604]], "relaxed_in": "r²SCAN", "before_relaxation": {"source": "a calculated one, made by putting other elements into a structure from the Materials Project or the Crystallography Open Database and relaxing it with the learned potential PET-OMat", "space_group": "C2/m", "cell": {"a": 10.749, "b": 5.683, "c": 7.001, "beta": 119.18}, "sites": [["Na", "4i", 0.1645, 0, 0.3246], ["Tl", "4i", 0.4417, 0, 0.2002], ["C", "4i", 0.1517, 0, 0.7214], ["O", "4i", 0.0939, 0, 0.847], ["O", "8j", 0.1811, 0.1977, 0.6563]]}}, "notes_on_the_results": {"notes": ["DFT reaches this structure both by itself and after a learned potential has taken the relaxation's first steps. No distortion of lower symmetry was looked for, except any that an order of spins or orbitals brings, so the crystal may be unstable against one.", "Through its 6 O, Na shares edges with 3 Na, 4 Tl and 1 C, and corners with 4 Tl and 4 C. Through its 6 O, Tl shares a face with 1 Tl, edges with 4 Na and 2 C, and corners with 4 Na, 2 Tl (Tl–O–Tl 160°) and 2 C. Through its 3 O, C shares edges with 1 Na and 2 Tl, and corners with 4 Na and 2 Tl.", "No moments survive from a start with parallel spins.", "The band gap is indirect, from the zone-boundary point k = (0.5, 0.5, −0.5) to the zone-boundary point k = (1, 0, 0). The least direct gap lies at the zone-boundary point k = (1, 0, 0). Here k is in the reciprocal axes of the conventional cell."]}, "run_times": {"relaxation_and_ground_state": ["Our DFT code, r²SCAN single point, 4 runs (12 atoms): from 7 s (48 k-points, spin-polarised) to 24 s (240 k-points) on 4 vCPUs (Intel Xeon), summing to 51 s.", "Our DFT code, r²SCAN relaxation, 3 runs (12 atoms): from 12 s (36 k-points, 2 steps) to 23 s (36 k-points, 9 steps) on 4 vCPUs (Intel Xeon), summing to 56 s.", "Our DFT code, r²SCAN single point with band energies (12 atoms, 48 k-points, bands at 116 k-points): 8 s on 16 vCPUs (Intel Xeon).", "Our DFT code, r²SCAN single point with band energies, 2 runs (12 atoms, 48 k-points): 12 s (bands at 17 k-points) and 15 s (bands at 47 k-points) on 4 vCPUs (Intel Xeon).", "Our DFT code, r²SCAN+SOC single point with band energies, 2 runs (12 atoms, 36 k-points): 11 s (bands at 12 k-points) and 13 s (with a search for the band edges over many further k-points) on 16 vCPUs (Intel Xeon).", "Together these used 17 vCPU-minutes."]}}